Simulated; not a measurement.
{"material": "amorphous SiO₂/largely crystalline HfO₂ with an oxide layer of 50% Rb and 50% Ta", "family": "dipole layers between amorphous silica and largely crystalline hafnia", "design": {"dopant": "Rb", "codopant": "Ta", "share": 50}, "added_cations_1e14_per_cm2": {"Rb": 3.63, "Ta": 3.63}, "method": "Learned potentials made this structure. NEP89 quenched the two films, and PET-MAD relaxed them, and then, with every mass set to 25 u, melted the middle of the stack at 5000 K, held it at 3200 K for 4.5 ps, cooled it to 1400 K in 9 ps and then to 100 K, and relaxed it. r²SCAN at 500 eV (PAW, Γ point, dipole correction) then relaxed it for up to 12 steps, towards 0.12 eV/Å. Atoms tagged 0 stayed where the potentials put them, and those tagged 2 moved as one body. The undoped stacks' and crystalline oxides' values were calculated beforehand in the DFT code, with the same PAW files. A threshold shift is the vacuum step of a blank, which is the same stack with a layer of HfO₂, less this stack's.", "check_against_measurements": "This method missed its check: for six elements, differences between mean shifts were 0.32 V off, where 0.25 was allowed and predicting no change gives 0.44. That supports a large change's direction, and not its size. The other quantities are unchecked. No measured shift was compared for Rb.", "limits": "There is no silicon channel, gate metal or fixed charge, and the layer was put at the interface by hand. The potentials have no explicit long-range electrostatics. PET-MAD's energies favour large dipoles more than r²SCAN's do, so it probably exaggerates differences between layers. The slab's free faces can set its gap. The melt's height is fixed by an assumed volume for each oxide, which the added thickness mostly repeats.", "note": "This is one small glass. Its step scatters from glass to glass by 0.6 to 1.2 V, depending on the layer, so only the mean of many is a prediction. A state's shares are as the DFT code divides it among the atoms, and another division would give other shares.", "zero_of_the_shifts": "The blank only adds HfO₂ to HfO₂, which should shift nothing, yet its vacuum step lies 0.26 ± 0.05 V from that of the stack with no layer, for an unknown cause. So the zero of these shifts is unsure by about that much, and those from the blank were mostly more negative than the measured ones.", "threshold_shift_of_all_cells_V": {"mean": -1.18, "standard_error": 0.084, "cells": 128, "mean_from_the_stack_with_no_layer": -0.916}, "r2SCAN": {"vacuum_step_hafnia_less_silica_eV": -2.09, "slab_gap_eV": 3.137, "highest_filled_state_shares": {"O": 0.94, "Si": 0.04, "Hf": 0.0, "Rb": 0.01, "Ta": 0.0}, "lowest_empty_state_shares": {"O": 0.4, "Si": 0.0, "Hf": 0.6, "Rb": 0.0, "Ta": 0.0}, "threshold_shift_V": 0.694, "largest_force_left_eV_per_angstrom": 0.074, "dopants": {"Rb": {"effective_coordination_number": 4.44, "oxygen_bond_angstrom": 2.848, "share_of_its_oxygens_on_Si": 0.5, "share_of_its_oxygens_on_Hf": 0.38}, "Ta": {"effective_coordination_number": 4.28, "oxygen_bond_angstrom": 1.888, "share_of_its_oxygens_on_Si": 0.35, "share_of_its_oxygens_on_Hf": 0.47}}, "Si_O_Si_bridges": 44, "oxygens_on_one_Si": 8, "O_O_bonds": 0}, "structure_from_the_learned_potentials": {"cell_angstrom": [10.5, 10.5, 30.0], "elements": "O O Si O Si O O O O O Si Si O O O O O O O Si O O Si O O O O O Si O O O O Si O Si O Si O O Si O O O Si O O O Si O Si Si Si Si Si O O O O O O O O O Si Si Si Si O Si O Si O O O Hf O O O O O O O Hf Hf O O O O O Hf Hf O O O O O O Hf Hf O O Hf O Hf O O Hf Hf O Hf Hf O O Hf O Hf O O Hf O O O O O O Hf O Hf O O Hf O O O Hf O Hf Hf O O Hf Hf O Rb O Ta Ta O Rb O O O O Rb Rb O Ta O Ta O O O O", "tags": "11101100100001111100010011001010101110101001101101000000001100000111111121221212111222211121221111211111122112211222122221212222112211121122211211111111111111111111", "positions_angstrom": [[1.998, 3.846, 12.045], [10.272, 4.734, 9.835], [2.304, 0.472, 9.664], [2.556, 7.418, 8.938], [1.946, 2.256, 11.881], [9.314, 10.343, 12.62], [2.048, 0.667, 8.111], [3.734, 3.728, 6.178], [1.503, 9.6, 10.059], [0.396, 8.59, 7.894], [4.088, 7.032, 8.588], [5.14, 9.681, 7.059], [4.251, 5.845, 7.501], [3.438, 1.68, 12.22], [5.004, 10.122, 12.493], [9.365, 6.234, 14.978], [0.406, 7.291, 10.327], [9.981, 5.62, 12.359], [7.866, 5.01, 7.789], [4.957, 4.532, 6.862], [5.914, 10.472, 8.261], [8.101, 0.094, 9.636], [1.022, 4.642, 8.752], [4.654, 8.32, 7.798], [6.1, 1.502, 10.779], [6.66, 8.649, 10.417], [7.579, 8.41, 8.089], [7.849, 2.363, 8.528], [9.476, 1.46, 12.655], [9.134, 9.117, 6.017], [0.606, 1.751, 12.723], [1.551, 3.405, 7.84], [6.857, 4.399, 10.125], [1.189, 8.236, 9.242], [8.124, 8.089, 12.649], [9.929, 6.051, 10.762], [6.358, 6.351, 11.841], [7.139, 3.821, 8.608], [4.438, 4.505, 11.281], [9.204, 5.132, 5.646], [2.837, 5.029, 11.273], [6.347, 9.361, 5.984], [3.873, 10.435, 6.386], [2.318, 4.943, 9.704], [7.392, 7.522, 11.324], [7.524, 7.031, 5.902], [8.166, 4.342, 13.93], [1.612, 1.743, 10.374], [2.306, 0.413, 6.528], [3.839, 0.309, 10.111], [7.704, 5.474, 6.24], [7.001, 9.549, 9.084], [0.225, 5.644, 6.033], [2.143, 3.384, 6.298], [7.676, 8.526, 6.464], [5.615, 3.677, 8.079], [6.231, 4.824, 5.834], [2.024, 1.841, 5.794], [5.041, 6.516, 9.754], [8.702, 2.025, 11.309], [0.423, 7.21, 5.577], [0.58, 5.734, 7.627], [1.295, 9.807, 5.862], [1.266, 4.502, 5.469], [0.193, 8.676, 6.302], [5.674, 5.364, 10.711], [9.593, 5.078, 13.846], [7.628, 1.565, 10.125], [8.475, 6.685, 10.453], [8.974, 9.112, 13.581], [5.998, 2.226, 14.218], [4.696, 0.769, 11.476], [9.18, 7.009, 22.696], [7.261, 3.102, 20.199], [7.431, 9.761, 24.47], [5.683, 8.472, 24.09], [3.951, 0.384, 20.863], [2.185, 4.489, 22.507], [3.895, 8.443, 20.623], [3.934, 2.079, 24.529], [2.341, 5.61, 18.985], [9.143, 5.944, 18.998], [7.666, 7.334, 17.075], [9.187, 3.23, 24.095], [0.432, 0.645, 22.996], [5.688, 4.48, 22.51], [0.436, 2.079, 24.524], [5.668, 0.603, 18.891], [0.455, 0.43, 20.812], [9.262, 2.983, 18.808], [9.181, 8.473, 24.089], [9.208, 9.704, 20.43], [3.928, 9.763, 24.464], [7.432, 7.321, 24.517], [3.954, 3.068, 20.78], [2.216, 0.393, 18.855], [4.02, 5.676, 20.839], [7.673, 8.405, 20.237], [7.432, 5.89, 22.99], [7.591, 1.68, 18.752], [7.449, 0.391, 20.814], [5.714, 5.51, 18.788], [5.71, 9.602, 20.331], [0.407, 3.151, 20.646], [2.127, 9.461, 20.303], [3.93, 7.323, 24.516], [3.932, 4.518, 24.462], [2.178, 4.263, 20.45], [0.448, 1.823, 19.108], [0.428, 9.764, 24.461], [3.931, 5.892, 22.99], [7.29, 6.867, 19.009], [7.349, 5.604, 20.828], [7.436, 2.077, 24.531], [3.933, 0.645, 23.002], [0.434, 4.52, 24.458], [3.928, 6.99, 19.147], [5.686, 9.731, 22.512], [2.183, 7.011, 22.692], [5.687, 3.227, 24.097], [2.185, 1.759, 22.708], [9.228, 0.406, 18.774], [5.682, 7.005, 22.7], [0.26, 8.391, 20.169], [2.18, 9.735, 22.506], [9.185, 4.484, 22.507], [2.185, 3.231, 24.092], [5.686, 1.756, 22.715], [3.848, 1.669, 19.308], [0.628, 2.256, 16.927], [9.183, 1.759, 22.711], [7.434, 0.642, 23.003], [0.465, 5.649, 20.766], [4.154, 6.348, 17.056], [3.123, 3.906, 16.203], [2.181, 8.475, 24.086], [2.274, 8.103, 18.702], [5.628, 4.241, 20.429], [0.432, 5.894, 22.985], [7.437, 4.517, 24.465], [9.176, 9.734, 22.51], [9.164, 4.372, 20.329], [0.621, 6.748, 18.844], [0.433, 7.324, 24.512], [1.316, 10.117, 16.239], [10.367, 7.986, 17.274], [7.403, 2.875, 15.016], [4.743, 4.588, 17.09], [2.222, 2.9, 18.907], [5.571, 10.176, 15.082], [10.306, 8.585, 14.346], [7.449, 2.047, 16.78], [5.012, 3.18, 18.432], [8.81, 1.868, 14.083], [2.182, 8.829, 12.609], [4.664, 5.952, 13.938], [0.578, 5.216, 17.243], [9.096, 7.766, 15.953], [6.13, 4.39, 15.93], [1.188, 3.87, 16.228], [0.325, 4.209, 14.558], [8.08, 9.183, 14.99], [2.758, 6.385, 12.042], [5.623, 8.155, 18.862]]}, "structure_after_r2SCAN": {"cell_angstrom": [10.5, 10.5, 30.0], "elements": "O O Si O Si O O O O O Si Si O O O O O O O Si O O Si O O O O O Si O O O O Si O Si O Si O O Si O O O Si O O O Si O Si Si Si Si Si O O O O O O O O O Si Si Si Si O Si O Si O O O Hf O O O O O O O Hf Hf O O O O O Hf Hf O O O O O O Hf Hf O O Hf O Hf O O Hf Hf O Hf Hf O O Hf O Hf O O Hf O O O O O O Hf O Hf O O Hf O O O Hf O Hf Hf O O Hf Hf O Rb O Ta Ta O Rb O O O O Rb Rb O Ta O Ta O O O O", "tags": "11101100100001111100010011001010101110101001101101000000001100000111111121221212111222211121221111211111122112211222122221212222112211121122211211111111111111111111", "positions_angstrom": [[2.019, 3.856, 12.049], [10.228, 4.72, 9.777], [2.319, 0.471, 9.664], [2.556, 7.418, 8.938], [1.978, 2.274, 11.87], [9.334, 10.463, 12.306], [2.048, 0.667, 8.111], [3.734, 3.728, 6.178], [1.506, 9.604, 10.055], [0.396, 8.59, 7.894], [4.088, 7.032, 8.588], [5.14, 9.681, 7.059], [4.251, 5.845, 7.501], [3.436, 1.65, 12.256], [5.012, 10.109, 12.558], [9.228, 6.344, 14.785], [0.376, 7.318, 10.274], [10.035, 5.843, 12.2], [7.866, 5.01, 7.789], [4.957, 4.532, 6.862], [5.914, 10.472, 8.261], [8.099, 0.083, 9.652], [1.022, 4.642, 8.752], [4.654, 8.32, 7.798], [6.116, 1.461, 10.799], [6.554, 8.641, 10.361], [7.579, 8.41, 8.089], [7.849, 2.363, 8.528], [9.482, 1.572, 12.504], [9.134, 9.117, 6.017], [0.617, 1.796, 12.703], [1.551, 3.405, 7.84], [6.865, 4.368, 10.126], [1.189, 8.236, 9.242], [8.095, 8.144, 12.428], [9.882, 6.086, 10.606], [6.396, 6.316, 11.778], [7.139, 3.821, 8.608], [4.435, 4.429, 11.214], [9.204, 5.132, 5.646], [2.877, 5.031, 11.298], [6.347, 9.361, 5.984], [3.873, 10.435, 6.386], [2.278, 4.966, 9.742], [7.356, 7.487, 11.158], [7.524, 7.031, 5.902], [8.25, 4.431, 13.488], [1.642, 1.756, 10.368], [2.306, 0.413, 6.528], [3.843, 0.287, 10.156], [7.704, 5.474, 6.24], [7.001, 9.549, 9.084], [0.225, 5.644, 6.033], [2.143, 3.384, 6.298], [7.676, 8.526, 6.464], [5.615, 3.677, 8.079], [6.231, 4.824, 5.834], [2.024, 1.841, 5.794], [5.035, 6.486, 9.751], [8.729, 2.158, 11.173], [0.423, 7.21, 5.577], [0.58, 5.734, 7.627], [1.295, 9.807, 5.862], [1.266, 4.502, 5.469], [0.193, 8.676, 6.302], [5.662, 5.314, 10.697], [9.602, 5.265, 13.627], [7.624, 1.575, 10.087], [8.428, 6.692, 10.252], [8.955, 9.237, 13.228], [5.961, 2.386, 13.9], [4.712, 0.752, 11.515], [9.27, 7.65, 22.178], [7.342, 3.738, 19.766], [7.521, 10.403, 23.951], [5.774, 9.114, 23.572], [4.016, 1.012, 20.355], [2.275, 5.13, 21.988], [3.986, 9.063, 20.101], [4.025, 2.72, 24.01], [2.471, 6.209, 18.47], [9.218, 6.55, 18.544], [7.612, 7.772, 16.622], [9.277, 3.872, 23.576], [0.522, 1.286, 22.477], [5.779, 5.122, 21.991], [0.526, 2.72, 24.005], [5.715, 1.193, 18.404], [0.547, 1.037, 20.32], [9.316, 3.557, 18.349], [9.272, 9.115, 23.57], [9.314, 10.275, 19.929], [4.018, 10.405, 23.946], [7.522, 7.963, 23.998], [4.018, 3.679, 20.275], [2.304, 1.0, 18.342], [4.121, 6.312, 20.328], [7.736, 9.044, 19.749], [7.522, 6.531, 22.472], [7.681, 2.244, 18.39], [7.542, 1.033, 20.292], [5.79, 6.12, 18.281], [5.776, 10.21, 19.823], [0.498, 3.779, 20.143], [2.22, 10.078, 19.785], [4.02, 7.965, 23.998], [4.023, 5.16, 23.943], [2.265, 4.876, 19.936], [0.52, 2.399, 18.635], [0.518, 10.406, 23.942], [4.021, 6.534, 22.472], [7.354, 7.46, 18.566], [7.412, 6.231, 20.334], [7.527, 2.718, 24.012], [4.023, 1.286, 22.484], [0.524, 5.161, 23.939], [4.019, 7.606, 18.607], [5.776, 10.373, 21.993], [2.273, 7.653, 22.174], [5.777, 3.869, 23.578], [2.276, 2.401, 22.189], [9.328, 0.979, 18.3], [5.772, 7.647, 22.181], [0.357, 8.998, 19.685], [2.27, 10.376, 21.988], [9.275, 5.126, 21.988], [2.276, 3.872, 23.574], [5.776, 2.398, 22.196], [3.92, 2.287, 18.788], [0.676, 2.723, 16.545], [9.273, 2.401, 22.192], [7.524, 1.284, 22.485], [0.578, 6.272, 20.261], [4.286, 6.951, 16.511], [3.233, 4.412, 15.793], [2.272, 9.117, 23.567], [2.353, 8.705, 18.2], [5.687, 4.859, 19.916], [0.522, 6.536, 22.466], [7.527, 5.159, 23.946], [9.267, 10.376, 21.991], [9.235, 4.968, 19.829], [0.726, 7.327, 18.373], [0.523, 7.965, 23.994], [1.002, 10.787, 15.515], [10.397, 8.491, 16.852], [7.349, 3.134, 14.632], [4.847, 5.167, 16.561], [2.285, 3.529, 18.375], [5.698, 10.526, 15.294], [10.277, 8.62, 13.953], [7.428, 2.464, 16.43], [5.098, 3.8, 17.955], [8.775, 1.942, 13.912], [2.156, 8.802, 12.537], [4.978, 7.414, 13.697], [0.64, 5.724, 16.871], [9.141, 8.016, 15.581], [6.187, 4.818, 15.384], [1.314, 4.342, 15.931], [0.395, 4.496, 14.301], [8.136, 9.452, 14.647], [2.89, 6.394, 12.062], [5.71, 8.781, 18.351]]}, "run_times": ["melt and quench of 2 cells with the learned potential PET-MAD, 64 runs (164 atoms): 2,657 to 6,683 s each on 4 vCPUs (AMD EPYC, Intel Xeon).", "r²SCAN relaxation, 128 runs (164 atoms): 102 to 1,099 s each on 16 vCPUs (AMD EPYC, Intel Xeon).", "HSE06 single point, 4 runs (164 atoms): 450 to 1,037 s each on 16 vCPUs (AMD EPYC, Intel Xeon)."]}